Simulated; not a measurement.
{"formula": "Cu2In2Te3S", "space_group": "C2", "property": "point defect", "of": {"defect": "Te on S's site"}, "method": {"name": "r²SCAN+rVV10 supercell at one k-point, searched from several starting structures in PBEsol, corrected for its size, and set against HSE06's band edges", "program": "VASP 6.6.1, with our DFT code for the band edges and the permittivity, and pydefect 0.10.1 for the correction", "known_error": "This sort of defect wasn't checked systematically, but donors' levels deeper than 0.1 eV were 0.4 eV from measured ones on average, and anion vacancies' 0.6 eV; formation energies were 0.5 eV off for Schottky and Frenkel pairs, nearly all in halides, and a like calculation of neutral oxygen vacancies was 0.8 eV off."}, "notes": ["An electron that might trap itself beside it wasn't sought. Only the nearest neighbours are listed, so longer bonds may be left out.", "The remaining notes are on the crystal's structure and ground state.", "r²SCAN+rVV10 puts Cu's and Ag's filled d levels too high, so such a compound's gap is typically 0.6 to 1.1 eV too narrow, and can close.", "With spin–orbit coupling a gap in r²SCAN+rVV10 is usually too narrow, so it needn't be nearer the real one than the gap without."], "caution": "Some of these results are doubtful; see the notes after them.", "values": {"host_band_gap_eV": 0.99, "stable_charges": [0], "transition_levels": [], "formation_energy_with_fermi_level_at_valence_band_top_eV": {"0": -0.02}, "formation_energy_with_fermi_level_in_mid_gap_eV": -0.02, "growth_for_these_energies": {"favours_the_defect": "most", "chemical_potentials_from_elements_at_0_K_eV": {"Te": 0.0, "S": -0.6}, "in_equilibrium_with": ["the phases into which the crystal would decompose, in its place", "solid CuInS₂ from the Materials Project", "solid CuInTe₂ from the Materials Project"]}}, "structure": {"cell": {"a": 13.473, "b": 6.014, "c": 6.04, "beta": 116.6}, "sites": [["Cu", "4c", 0.1131, 0, 0.8351], ["In", "4c", 0.1203, 0.4564, 0.3844], ["Te", "2a", 0, 0.759, 0], ["Te", "4c", 0.2492, 0.7257, 0.7884], ["S", "2b", 0, 0.2036, 0.5]], "relaxed_in": "r²SCAN+rVV10", "starting_structure": "a calculated one from the Open Quantum Materials Database"}, "ground_state": {"method": "r²SCAN+rVV10", "program": "our DFT code", "energy_above_hull_meV_per_atom": 20, "magnetic_order": "none"}, "notes_on_the_results": {"notes": ["Charges from +2 to −2 were calculated, in a supercell of 48 atoms whose images lie 11.3 Å apart. There, at one mean-value k-point, away from Γ, VASP relaxed 15 defect structures with PBEsol, and then, with r²SCAN+rVV10, the best at each charge that the defect held. A relaxation stops, often at its first step in the second functional, once it is predicted to gain under 4 meV more in the first or 8 meV in the second, and that gain is counted. One that runs out of steps may have up to 50 meV left. The size correction (after Kumagai and Oba) uses a static permittivity of 12.5 to 13.7 by axis, from our DFT code's perturbation theory with r²SCAN. That functional gives this crystal a direct gap of only 0.45 eV, so the permittivity is a rough one, from a coarse k-mesh that avoids the points of high symmetry.", "Aligned by the mean electrostatic potential, HSE06's valence-band top lies 0.42 eV below r²SCAN+rVV10's, and its conduction-band bottom 0.15 eV above r²SCAN+rVV10's, whose gap is 0.43 eV with the supercell's settings. These values leave out spin–orbit coupling, which narrows the ground state's gap by 0.12 eV. Unless it is said below, a deep level stays put while those edges move, so its depth changes by that edge's shift.", "The defect is neutral at every Fermi level, with no level in the gap.", "At a charge of 0, it has 2 Cu at 2.54 Å and 2 In at 2.77 Å, where S had 2 Cu at 2.27 Å and 2 In at 2.54 Å.", "These energies put the crystal 20 meV per atom above its competing phases of other formulas, which is within the functional's error, so it is taken as level with them, which narrows the chemical potentials' range or fixes them.", "When neutral it costs about nothing, so it mixes freely with the host."]}, "run_times": {"this_property": ["Our DFT code, r²SCAN single point, 2 runs (8 atoms): 14 s (50 k-points) and 20 s (200 k-points) on 4 vCPUs.", "Our DFT code, r²SCAN single point with band energies, 3 runs (8 atoms): from 10 s (5×5×5 k-mesh, bands at 4 k-points) to 40 s (96 k-points, bands at 194 k-points) on 4 vCPUs, summing to 67 s.", "Our DFT code, HSE06 single point with band energies (8 atoms, 75 k-points, bands at 1 k-point): 2.0 min on 16 vCPUs (Intel Xeon).", "Our DFT code, HSE06 single point (8 atoms, 75 k-points): 62 s on 16 vCPUs (AMD EPYC).", "Our DFT code, r²SCAN DFPT permittivity and Born charges with their ground state (8 atoms, 48 k-points): 6.6 min on 4 vCPUs (AMD EPYC 9R45).", "Our DFT code, r²SCAN DFPT Γ-point phonons with their ground state (8 atoms, 48 k-points): 29 min on 4 vCPUs (AMD EPYC 9R45).", "pydefect, finite-size charge corrections, 12 runs: 2 to 3 s each on 4 vCPUs (AMD EPYC), summing to 27 s.", "Its runs, timed or not, include those on the perfect crystal, and any on an element, but not those behind its hull of competing phases."]}}